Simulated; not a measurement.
{"series": "surface segregation, as the face changes (dopant: Y; its sublattice: cation sites; crystal: GaN; cover: none)", "what_changes": "the face", "about": "These values are gathered from the members' own records, and the series may have further members that aren't given here. A pair of members is compared in the methods that have both. The methods disagree on it if two put it in opposite orders, each by more than any stated margin, and it's otherwise too close to tell if one is within that margin. Signs are counted likewise. A percentage is null where the mean size is within the margin. Agreement between methods doesn't show that they're right.", "quantities": [{"quantity": "the segregation energy from a deep layer to the lowest site in the outermost layer of the atoms that it replaces, with any cover left in place, in eV", "methods_and_checks": ["Plane-wave PAW DFT on slabs in the DFT code, with no zero-point terms. The structures were relaxed with r²SCAN+rVV10, and any other method is a single point on those. This sort of step missed our check against measurements. Against 6 measured segregation enthalpies on Si(001) and Ge(001), r²SCAN+rVV10 was off by 0.29 eV on average (53% of their mean size), and too low in 4. On the same structures the error was 0.30 eV (53%) in HSE06-D3(BJ), 0.26 eV (47%) in rev-vdW-DF2, 0.28 eV (51%) in RPBE. Of 9 differences over 0.3 eV between those cases, r²SCAN+rVV10 had the right sign in 8, and was off by 0.39 eV (72%) on average. The references are all one laboratory's, from growth that may not have reached equilibrium, and no compound was checked. RPBE has no dispersion term, so can put a state that dispersion binds, as it does a large adsorbed molecule, far too high. The methods' agreement is therefore also counted without it. "], "members": [{"member": "(000-1)-2×2 with metal adatoms", "r²SCAN+rVV10": -2.75, "HSE06-D3(BJ)": -2.64, "rev-vdW-DF2": -2.6, "RPBE": -2.71}, {"member": "(0001)-2×2 with metal adatoms", "note": "Its own record lists a doubt.", "r²SCAN+rVV10": 1.62, "HSE06-D3(BJ)": 1.75, "rev-vdW-DF2": 1.6, "RPBE": 1.48}, {"member": "(10-10)", "r²SCAN+rVV10": -1.61, "HSE06-D3(BJ)": -1.42, "rev-vdW-DF2": -1.51, "RPBE": -1.52, "ωB97M-V": -1.6}, {"member": "(11-20)", "r²SCAN+rVV10": -1.75, "HSE06-D3(BJ)": -1.56, "rev-vdW-DF2": -1.68, "RPBE": -1.68, "ωB97M-V": -1.77}], "agreement": {"margin": 0.03, "all methods but RPBE": {"on_each_member's_sign": {"agree": 4, "disagree": 0}, "on_each_pair's_order": {"agree": 6, "disagree": 0}}, "all methods": {"on_each_member's_sign": {"agree": 4, "disagree": 0}, "on_each_pair's_order": {"agree": 6, "disagree": 0}}, "HSE06-D3(BJ) against r²SCAN+rVV10": {"on_each_member's_sign": {"agree": 4, "disagree": 0}, "on_each_pair's_order": {"agree": 6, "disagree": 0}, "mean_difference": 0.155, "mean_absolute_difference_as_percent_of_the_mean_size": 8.0, "mean_absolute_difference_in_changes_between_members_as_percent_of_their_mean_size": 2.3}, "rev-vdW-DF2 against r²SCAN+rVV10": {"on_each_member's_sign": {"agree": 4, "disagree": 0}, "on_each_pair's_order": {"agree": 6, "disagree": 0}, "mean_difference": 0.075, "mean_absolute_difference_as_percent_of_the_mean_size": 4.4, "mean_absolute_difference_in_changes_between_members_as_percent_of_their_mean_size": 4.1}, "ωB97M-V against r²SCAN+rVV10": {"on_each_member's_sign": {"agree": 2, "disagree": 0}, "on_each_pair's_order": {"agree": 1, "disagree": 0}, "mean_difference": -0.005, "mean_absolute_difference_as_percent_of_the_mean_size": 0.9, "mean_absolute_difference_in_changes_between_members_as_percent_of_their_mean_size": 21.4}, "RPBE against r²SCAN+rVV10": {"on_each_member's_sign": {"agree": 4, "disagree": 0}, "on_each_pair's_order": {"agree": 6, "disagree": 0}, "mean_difference": 0.015, "mean_absolute_difference_as_percent_of_the_mean_size": 4.4, "mean_absolute_difference_in_changes_between_members_as_percent_of_their_mean_size": 5.4}}}, {"quantity": "the segregation energy from a deep layer to the lowest site in the second outermost layer of the atoms that it replaces, with any cover left in place, in eV", "methods_and_checks": ["Plane-wave PAW DFT on slabs in the DFT code, with no zero-point terms. The structures were relaxed with r²SCAN+rVV10, and any other method is a single point on those. This sort of step missed our check against measurements. Against 6 measured segregation enthalpies on Si(001) and Ge(001), r²SCAN+rVV10 was off by 0.29 eV on average (53% of their mean size), and too low in 4. On the same structures the error was 0.30 eV (53%) in HSE06-D3(BJ), 0.26 eV (47%) in rev-vdW-DF2, 0.28 eV (51%) in RPBE. Of 9 differences over 0.3 eV between those cases, r²SCAN+rVV10 had the right sign in 8, and was off by 0.39 eV (72%) on average. The references are all one laboratory's, from growth that may not have reached equilibrium, and no compound was checked. RPBE has no dispersion term, so can put a state that dispersion binds, as it does a large adsorbed molecule, far too high. The methods' agreement is therefore also counted without it. "], "members": [{"member": "(000-1)-2×2 with metal adatoms", "r²SCAN+rVV10": -2.31, "HSE06-D3(BJ)": -2.31, "rev-vdW-DF2": -2.11, "RPBE": -2.13, "ωB97M-V": -2.54}, {"member": "(0001)-2×2 with metal adatoms", "note": "Its own record lists a doubt.", "r²SCAN+rVV10": -1.92, "HSE06-D3(BJ)": -1.79, "rev-vdW-DF2": -1.67, "RPBE": -1.71}, {"member": "(10-10)", "r²SCAN+rVV10": -0.28, "HSE06-D3(BJ)": -0.2, "rev-vdW-DF2": -0.25, "RPBE": -0.25, "ωB97M-V": -0.26}, {"member": "(11-20)", "r²SCAN+rVV10": -0.27, "HSE06-D3(BJ)": -0.2, "rev-vdW-DF2": -0.26, "RPBE": -0.25, "ωB97M-V": -0.27}], "agreement": {"margin": 0.03, "all methods but RPBE": {"on_each_member's_sign": {"agree": 4, "disagree": 0}, "on_each_pair's_order": {"agree": 5, "disagree": 0, "too_close_to_tell": 1}}, "all methods": {"on_each_member's_sign": {"agree": 4, "disagree": 0}, "on_each_pair's_order": {"agree": 5, "disagree": 0, "too_close_to_tell": 1}}, "HSE06-D3(BJ) against r²SCAN+rVV10": {"on_each_member's_sign": {"agree": 4, "disagree": 0}, "on_each_pair's_order": {"agree": 5, "disagree": 0, "too_close_to_tell": 1}, "mean_difference": 0.07, "mean_absolute_difference_as_percent_of_the_mean_size": 5.9, "mean_absolute_difference_in_changes_between_members_as_percent_of_their_mean_size": 5.2}, "rev-vdW-DF2 against r²SCAN+rVV10": {"on_each_member's_sign": {"agree": 4, "disagree": 0}, "on_each_pair's_order": {"agree": 5, "disagree": 0, "too_close_to_tell": 1}, "mean_difference": 0.123, "mean_absolute_difference_as_percent_of_the_mean_size": 10.3, "mean_absolute_difference_in_changes_between_members_as_percent_of_their_mean_size": 11.5}, "ωB97M-V against r²SCAN+rVV10": {"on_each_member's_sign": {"agree": 3, "disagree": 0}, "on_each_pair's_order": {"agree": 2, "disagree": 0, "too_close_to_tell": 1}, "mean_difference": -0.07, "mean_absolute_difference_as_percent_of_the_mean_size": 8.7, "mean_absolute_difference_in_changes_between_members_as_percent_of_their_mean_size": 12.3}, "RPBE against r²SCAN+rVV10": {"on_each_member's_sign": {"agree": 4, "disagree": 0}, "on_each_pair's_order": {"agree": 5, "disagree": 0, "too_close_to_tell": 1}, "mean_difference": 0.11, "mean_absolute_difference_as_percent_of_the_mean_size": 9.2, "mean_absolute_difference_in_changes_between_members_as_percent_of_their_mean_size": 9.3}}}]}